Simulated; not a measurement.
{"formula": "ZrSi", "space_group": "Pnma", "property": "relaxed structure and ground state", "method": {"name": "vdW-DF-cx", "program": "VASP 6.6.1", "in_general": "The crystal is relaxed with density functional theory in VASP, a plane-wave PAW code, using vdW-DF-cx, a nonlocal van der Waals functional, with spin. DFT starts from a learned potential's guess (PET-MAD or PET-OMat) where that lies near the starting structure, and from the starting structure too where the guess goes far. A few collinear magnetic orders are tried wherever a moment survives, and the relaxation keeps the starting symmetry unless such an order lowers it. All this is at 0 K, for perfectly ordered crystals, without zero-point energy, spin–orbit coupling or a Hubbard U. VASP gives the energies, forces and stresses, and our own optimiser moves the atoms and the cell, with the stress corrected for the finite cutoff."}, "values": {"volume_Å3_per_atom": 17.44, "density_g_per_cm3": 5.68, "formation_energy_eV_per_atom": -0.997, "band_gap_eV": 0.0, "magnetic_order": "none"}, "structure": {"cell": {"a": 6.972, "b": 3.779, "c": 5.294}, "sites": [["Zr", "4c", 0.1755, 0.25, 0.1254], ["Si", "4c", 0.0432, 0.25, 0.6389]], "relaxed_in": "vdW-DF-cx", "starting_structure": "a calculated one from the Materials Project", "before_relaxation": {"space_group": "Pnma", "cell": {"a": 7.007, "b": 3.793, "c": 5.317}, "sites": [["Zr", "4c", 0.1752, 0.25, 0.1246], ["Si", "4c", 0.0427, 0.25, 0.6369]]}}, "notes_on_the_results": {"notes": ["Relaxed ZrSi: space group Pnma, 8 atoms in the primitive cell, 17.44 Å³ per atom, 5.68 g/cm³", "Neighbours: Zr has 7 Si at 2.72 to 2.92 Å and 6 Zr (2 at 3.37 and 4 at 3.41 Å). Si has 2 Si at 2.47 Å (100° apart) and 7 Zr at 2.72 to 2.92 Å.", "Formation energy: −0.997 eV per atom, from hcp Zr (space group P6_3/mmc) and Si (space group Fd-3m).", "Magnetism: no moments. No lower state came from starting with parallel spins.", "Band gap (vdW-DF-cx): none, as the valence and conduction bands overlap, by at least 0.63 eV. The density of states at the Fermi level, averaged over about 0.1 eV, is 0.24 per eV per atom."]}, "run_times": {"this_calculation": ["VASP, vdW-DF-cx single point, 4 runs (8 atoms): from 38 s (168 k-points, light settings) to 64 s (168 k-points, spin-polarised, light settings) on 16 vCPUs (AMD EPYC), summing to 3.6 min.", "The learned potential PET-OMat, finite-difference Hessian to precondition DFT's relaxation, 2 runs (8 atoms): 8 s each on 4 vCPUs (AMD EPYC).", "VASP, vdW-DF-cx relaxation, 2 runs (8 atoms): 2.3 min (144 k-points, 4 steps) and 2.5 min (320 k-points, 3 steps) on 16 vCPUs (AMD EPYC).", "VASP, vdW-DF-cx single point with band energies (8 atoms, 320 k-points, bands at 685 k-points): 4.6 min on 16 vCPUs (AMD EPYC).", "Together these used 3.5 vCPU-hours."]}}